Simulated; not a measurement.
{"formula": "BeCdSi2P4", "space_group": "I-4", "property": "point defect", "of": {"defect": "Be on Si's site", "site": ["Si", "2b", 0, 0, 0.5]}, "method": {"name": "r²SCAN supercell at one k-point, searched from several starting structures in PBEsol, corrected for its size, and set against HSE06's band edges", "program": "VASP 6.6.1, with our DFT code for the band edges and the permittivity, and pydefect 0.10.1 for the correction"}, "notes": ["Charges from 0 to −2 were calculated, in a supercell of 48 atoms whose images lie 10.0 Å apart. There, at one mean-value k-point, away from Γ, VASP relaxed nine defect structures with PBEsol, and then, with r²SCAN, the best at each charge that the defect held. A relaxation stops, often at its first step in the second functional, once it is predicted to gain under 4 meV more in the first or 8 meV in the second, and that gain is counted. One that runs out of steps may have up to 50 meV left. The size correction (after Kumagai and Oba) uses a static permittivity of 11.1 to 11.3 by axis. Of two sites it is on the one that is lowest at a charge of −2, by 0.17 eV in PBEsol. Its other charges were started only there, and on another site its levels may differ.", "The remaining notes are on the crystal's structure and ground state.", "The gap in r²SCAN is typically 20 to 30% too narrow, by our tests."], "caution": "Some of these results are doubtful; see the notes after them.", "values": {"host_band_gap_eV": 2.06, "stable_charges": [0, -1, -2], "further_charges_may_be_stable": true, "transition_levels": [{"charges": "0/-1", "above_valence_band_eV": 0.25, "below_conduction_band_eV": 1.81, "kind": "probably a shallow acceptor"}, {"charges": "-1/-2", "above_valence_band_eV": 0.59, "below_conduction_band_eV": 1.46}], "formation_energy_with_fermi_level_at_valence_band_top_eV": {"0": 2.31, "-1": 2.56, "-2": 3.15}, "formation_energy_with_fermi_level_in_mid_gap_eV": 1.09, "growth_for_these_energies": {"favours_the_defect": "most", "chemical_potentials_from_elements_at_0_K_eV": {"Be": -0.72, "Si": -0.55}, "in_equilibrium_with": ["the phases into which the crystal would decompose, in its place", "solid BeSiP₂ from the Materials Project", "solid CdSiP₂ from the Materials Project", "solid CdP₂ from the Materials Project", "solid Cd₃P₂ from the Materials Project"]}, "opposite_growth": {"chemical_potentials_from_elements_at_0_K_eV": {"Be": -1.09, "Si": 0.0}, "in_equilibrium_with": ["the phases into which the crystal would decompose, in its place", "solid BeSiP₂ from the Materials Project", "solid SiP from the Materials Project"], "adds_to_formation_energy_eV": 0.91}, "unpaired_electrons": {"0": 0, "-1": 1, "-2": 0}}, "structure": {"cell": {"a": 5.376, "c": 10.466}, "sites": [["Be", "2a", 0, 0, 0], ["Cd", "2c", 0, 0.5, 0.25], ["Si", "2b", 0, 0, 0.5], ["Si", "2d", 0, 0.5, 0.75], ["P", "8g", 0.2257, 0.2668, 0.8856]], "relaxed_in": "r²SCAN", "starting_structure": "a calculated one from the Open Quantum Materials Database"}, "ground_state": {"method": "r²SCAN", "program": "our DFT code", "energy_above_hull_meV_per_atom": 48, "magnetic_order": "none"}, "notes_on_the_results": {"notes": ["Aligned by the mean electrostatic potential, HSE06's valence-band top lies 0.32 eV below r²SCAN's, and its conduction-band bottom 0.10 eV above r²SCAN's, whose gap is 1.64 eV with the supercell's settings. Unless it is said below, a deep level stays put while those edges move, so its depth changes by that edge's shift.", "At a charge of 0 and −1 the hole has a wide orbital made of the band's own states, so that hole's energy is counted from the valence-band top, and moves with it from r²SCAN to HSE06.", "At a charge of −2, it has 4 P at 2.21 Å, where Si had 4 P at 2.28 Å. At a charge of −1, with one unpaired electron and 45% of the atoms' spin on five P, it has 4 P at 2.19 to 2.23 Å, where Si had 4 P at 2.28 Å. At a charge of 0, it has 4 P at 2.18 to 2.25 Å, where Si had 4 P at 2.28 Å.", "These energies put the crystal 48 meV per atom above its competing phases of other formulas, so it is taken as level with them, which narrows the chemical potentials' range or fixes them.", "The following capture's numbers are only for information, and aren't settled, since a carrier has a wide orbital, which so small a cell confines. At a charge of −1 the defect can capture an electron from the conduction-band bottom, which frees 1.46 eV. The atoms then move, by 0.6 amu^½ Å in mass-weighted distance, and give 0.10 eV to phonons, so the emission peaks at 1.37 eV. Of that relaxation, 0.04 eV is the correction for the cell's size, mostly for the ions' polarisation beyond it. The motion and its forces are only those within the cell. They relax too little within the cell for the phonons' energy to be told from noise, but by a classical estimate the band is 0.17 eV wide at half its height at 300 K. As it came, that energy is 47 meV, for a Huang–Rhys factor of 2.0, which is only for information. The two states' parabolas cross 4.9 eV up, which is the classical barrier to capture without light. Any error in HSE06's gap passes into these energies.", "No run was made at a positive charge, since the search stops where PBEsol shows no level of the defect's own for more holes, so such a state isn't ruled out.", "With the Fermi level less than 0.48 eV below the conduction-band bottom its energy is below zero, so it would form until it had pushed the Fermi level back.", "The level (0/−1) is probably shallow, since nearly all of its depth is the correction for the cell's size. This Be has no valence electron left to give once the defect's charge is −2, so at 0 the further holes are on the host's atoms. Only the nearest neighbours are listed, so longer bonds may be left out."], "on_the_method": {"known_error": "This sort of defect wasn't checked systematically, but donors' levels deeper than 0.1 eV were 0.4 eV from measured ones on average, and anion vacancies' 0.6 eV; formation energies were 0.5 eV off for Schottky and Frenkel pairs, nearly all in halides, and a like calculation of neutral oxygen vacancies was 0.8 eV off."}}, "run_times": {"this_property": ["Our DFT code, r²SCAN single point (8 atoms, 75 k-points): 6 s on 4 vCPUs (Intel Xeon Platinum 8488C).", "Our DFT code, HSE06 single point with band energies (8 atoms, 75 k-points, bands at 3 k-points): 46 s on 16 vCPUs (AMD EPYC).", "Our DFT code, r²SCAN single point with band energies (8 atoms, 128 k-points, bands at 4 k-points): 6 s on 4 vCPUs (AMD EPYC).", "Our DFT code, r²SCAN DFPT Γ-point phonons, permittivity and Born charges with their ground state (8 atoms, 5×5×5 k-mesh, further k-points of its own for the field's response): 25 s on 16 vCPUs (AMD EPYC).", "pydefect, finite-size charge corrections, 9 runs: 2 to 3 s each on 4 vCPUs (AMD EPYC), summing to 20 s.", "Its runs, timed or not, include those on the perfect crystal, and any on an element, but not those behind its hull of competing phases."]}}